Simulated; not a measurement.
{"formula": "Cs3In2Cl9", "space_group": "R-3c", "property": "orbital make-up of the electronic states", "method": {"name": "r²SCAN+rVV10, with Löwdin's projections of the states", "program": "our DFT code", "known_error": "In our tests on 61 crystals, our DFT code and VASP agreed within 0.05 eV on a centre and 1 point on a share nine times in ten, but another choice of orbitals often changes a share by 10 to 60% of itself, and typically moves a centre by 0.1 eV, or by 0.3 for an early metal's d and 0.7 for a metal's p."}, "notes": ["Our DFT code projects the states on free atoms' orbitals, made orthogonal by Löwdin's method, and our own script averages over energy, so counts and shares are approximate.", "A shell's centre is the mean energy of the middle 80% of its filled states, over all its element's atoms, and its marks are the means around their 10% and 90% points. Its count includes its share of the bonds, so a formally empty shell has one too.", "Energies are from the valence-band top, and states are counted down to −17 eV. A shell may have gaps between its marks, so its centre is a mean and needn't be a level. Weight in a distant band can pull a mark far out, and the centre too.", "The shares of the highest filled and the lowest empty state are means over any states that are degenerate with them. Those within 0.3 eV can differ, since a flatter band nearby can outweigh that state.", "The rest of the states lies in shells that aren't named, such as most elements' outer s, or in no orbital, as between the atoms. Most metals' empty p shells aren't projected on, so their neighbours' counts and shares take in part of that weight.", "The empty d shell of Cs isn't projected on, so the other atoms' shares take in part of that weight.", "These states are calculated without spin–orbit coupling, which would split Cs 5p and In 5p.", "The remaining notes are on the crystal's structure and ground state.", "The gap of a halide in r²SCAN+rVV10 is typically 25 to 35% too narrow, by our tests."], "values": {"filled_shells": {"Cs 5p": {"electrons_per_atom": 6.0, "centre_eV": -5.7, "lower_mark_eV": -5.8, "upper_mark_eV": -5.3}, "In 5s": {"electrons_per_atom": 0.8, "centre_eV": -5.67, "lower_mark_eV": -14.0, "upper_mark_eV": -4.1}, "In 5p": {"electrons_per_atom": 1.4, "centre_eV": null, "lower_mark_eV": null, "upper_mark_eV": -1.8}, "Cl 3p": {"electrons_per_atom": 5.5, "centre_eV": -1.06, "lower_mark_eV": -3.0, "upper_mark_eV": -0.2}}, "shares_within_0.3_eV_of_the_valence_band_top_percent": {"Cl 3p": 98, "the rest": 1}, "shares_within_0.3_eV_of_the_conduction_band_bottom_percent": {"In 5s": 52, "Cl 3p": 34, "In 5p": 1, "the rest": 13}, "shares_of_the_highest_filled_state_percent": {"Cl 3p": 100}, "shares_of_the_lowest_empty_state_percent": {"In 5s": 41, "Cl 3p": 26, "the rest": 33}}, "structure": {"cell": {"a": 12.637, "c": 18.01}, "sites": [["Cs", "18e", 0.3398, 0, 0.25], ["In", "12c", 0, 0, 0.1505], ["Cl", "18e", 0.8456, 0, 0.25], ["Cl", "36f", 0.0036, 0.1733, 0.4117]], "relaxed_in": "r²SCAN+rVV10", "starting_structure": "a measured one from the Crystallography Open Database"}, "ground_state": {"method": "r²SCAN+rVV10", "program": "our DFT code", "energy_above_hull_meV_per_atom": 0, "magnetic_order": "none"}, "notes_on_the_results": {"notes": ["Part of In 5p lies far down, among the s bands, which pull its lower mark down to −13.9 eV, and can pull its centre too, which comes out at −6.76 eV, so neither is given as a value.", "The highest energy at which Cs 5p holds most of the states is −5.57 eV, and the next band begins 0.95 eV above that."]}, "run_times": {"this_property": ["Our DFT code, r²SCAN+rVV10 single point with density of states (28 atoms, 3×3×3 k-mesh, 6×6×6 k-mesh for the density of states): 57 s on 16 vCPUs (AMD EPYC)."]}}